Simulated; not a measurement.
{"formula": "Cu2Sn", "space_group": "Fd-3m", "property": "optical response and colour of a metal", "method": {"name": "r²SCAN", "program": "dft", "known_error": "In our tests on 21 metals, its reflectance near 633 nm missed the measured one by 4 percentage points in the median, but by 19 to 28 in copper, TiN and AuAl₂, and in an earlier test by 38 in VN."}, "notes": ["The spectrum is that of independent particles, without local fields or spin–orbit coupling. The free electrons' damping isn't calculated, but taken as 0.1 eV. The transitions between bands are smeared by 0.1 eV, and their lifetimes, which would smooth peaks and dips, are left out.", "A reflectance is a flat surface's at normal incidence, and the colour is that of its mirror reflection in daylight. They and ε are means over polarisations. The film is free-standing and has that mean ε, and the sunlight is AM1.5G. The sphere is far smaller than the wavelength, and a value for a range is a mean over photon energy.", "r²SCAN puts the filled d bands of Cu too high, so any transitions from them begin too low, in a true metal by some tenths of an eV.", "The lowest plasmon is taken as the first energy at which ε₁ rises through zero with an ε₂ under 2, or under 5 if that zero is sharp. The strongest peak of energy loss can lie far higher. Over 8 eV ε₁ often grazes zero, so the plasmon can be many eV wide, and another zero could have counted. Its energy hasn't been tested against measurement.", "The remaining notes are on the crystal's structure and ground state.", "r²SCAN puts grey tin, the reference for Sn, about 0.1 eV per atom too far below white tin, the metal (against the real difference in Mehl et al., arXiv:2010.07168). So a metal's formation energy can be about 0.1 eV too high for each Sn atom, as our fit to measured intermetallics also finds, with a wide scatter. That changes its energy above the hull only where elemental Sn is a competing phase."], "caution": "The crystal's structure or ground state is in some doubt; see the notes after the results.", "values": {"unscreened_plasma_energy_of_free_electrons_eV": 7.36, "lowest_plasmon_eV": 14.41, "interband_onset_eV": null, "reflectance_percent": {"450 nm": 73, "550 nm": 74, "633 nm": 75, "650 nm": 75}, "permittivity_at_633_nm": {"ε1": -23, "ε2": 31}, "interband_ε2": {"0.5 eV": 70, "0.75 eV": 55, "1 eV": 41, "1.25 eV": 27, "1.5 eV": 31, "2 eV": 28, "3 eV": 11, "5 eV": 6.7}, "plasmonic_quality_−ε1/ε2_at_633_nm": 0.73, "colour_CIELAB": {"L*": 89, "a*": 0, "b*": 1, "C*": 1}, "sunlight_absorbed_by_an_opaque_piece_percent": 25, "daylight_through_a_10_nm_film_percent": 15, "absorption_of_a_small_sphere_in_water_um2_per_um3": {"400 to 700 nm": 10, "700 to 1350 nm": 3.1}, "mean_interband_ε2_from_800_to_2500_nm": 42}, "structure": {"origin_choice": 2, "cell": {"a": 7.168}, "sites": [["Cu", "16c", 0, 0, 0], ["Sn", "8b", 0.375, 0.375, 0.375]], "relaxed_in": "r²SCAN", "starting_structure": "a calculated one from the Open Quantum Materials Database"}, "ground_state": {"method": "r²SCAN", "program": "dft", "energy_above_hull_meV_per_atom": 109, "magnetic_order": "none"}, "notes_on_the_results": {"notes": ["With the transitions between bands, the lowest plasmon lies at 14.41 eV, where the mean ε₁ rises through zero and ε₂, with the free electrons' part, is 0.66.", "Up to 8 eV, the mean ε₂ of the transitions between bands has a local peak of 39 at 1.8 eV. It is already over 1 at 0.3 eV, the lowest energy that is looked at, so no onset is given. A clear window, in which it stays under 1 just above the plasmon, is looked for only where the plasmon lies under 5 eV.", "The absorption of a small sphere of it in water has no strong, clear peak between 0.5 and 5 eV, but rises to 75 μm² per μm³ by 5 eV. The sphere's plasmon needs ε₁ near −3.5 and a small ε₂.", "The remaining notes are on the crystal's structure and ground state.", "Another structure of this formula, one from Alexandria in space group P4/nmm, lies 69 meV per atom below the crystal."]}, "run_times": {"this_property": ["r²SCAN single point with independent-particle optics (6 atoms, 9×9×9 k-mesh, 82 bands, k·p interpolation between the k-points): 51 s on 4 vCPUs (Intel Xeon)."]}}